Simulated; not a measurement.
{"formula": "CuInZrTe3", "space_group": "P2_1/m", "property": "refractive index and optical absorption", "method": {"name": "r²SCAN with spin–orbit coupling, by independent particles, with the shift that would give HSE06's gap without the coupling, and without excitons, local fields or phonons", "program": "dft", "known_error": "In our tests it missed 15 measured gaps of compounds of Tl, Pb or Bi by 0.4 eV on average, mostly too low, and eight refractive indices were 4% too high."}, "notes": ["Each transition is smeared by 0.1 eV, which limits how well an onset is placed.", "The onsets share the error of HSE06's gap. In our tests on nine compounds of Cu with an early transition metal, HSE06 was usually too wide, by 0.3 eV on average, and in two such oxides of Ag it was within 0.25.", "The remaining notes are on the crystal's structure and ground state.", "r²SCAN+rVV10 puts Cu's and Ag's filled d levels too high, so such a compound's gap is typically 0.6 to 1.1 eV too narrow, and can close."], "values": {"refractive_index_at_long_wavelengths": 4.41, "electronic_permittivity": 19.4, "refractive_index_at_589_nm": 4.21, "refractive_index_at_589_nm_by_polarisation": {"nearly perpendicular to the ab plane": 4.36, "along b": 4.06, "at 4° from a": 4.26}, "birefringence_at_long_wavelengths": 0.897, "birefringence_at_589_nm": 0.3, "abbe_number": null, "onset_of_direct_absorption_at_1_per_μm_eV": 0.41, "onset_above_band_gap_eV": 0.24, "onset_of_direct_absorption_at_10_per_μm_eV": 0.8, "direct_absorption_at_589_nm_per_μm": 41, "efficiency_of_an_ideal_solar_cell_0.5_μm_thick_by_direct_absorption_percent": 0.8}, "structure": {"cell": {"a": 8.471, "b": 4.063, "c": 10.505, "beta": 110.49}, "sites": [["Cu", "2e", 0.0816, 0.25, 0.1032], ["In", "2e", 0.282, 0.25, 0.7973], ["Zr", "2e", 0.7093, 0.25, 0.6736], ["Te", "2e", 0.058, 0.25, 0.3442], ["Te", "2e", 0.5582, 0.25, 0.3698], ["Te", "2e", 0.7541, 0.25, 0.9518]], "relaxed_in": "r²SCAN+rVV10", "starting_structure": "a calculated one from the Alexandria database"}, "ground_state": {"method": "r²SCAN+rVV10", "program": "dft", "energy_above_hull_meV_per_atom": 67, "magnetic_order": "none"}, "notes_on_the_results": {"notes": ["Every transition is moved up by 0.18 eV, which without the coupling would make the least direct gap 0.45 eV, as in HSE06. The coupling narrows r²SCAN's least direct gap by 0.05 eV, to 0.21 eV, which the shift makes 0.39 eV. It narrows r²SCAN's band gap by 0.05 eV, and the same change turns the 0.22 eV in HSE06 into 0.17 eV.", "Some polarisation reaches 1 per μm at 0.39 eV, and at 0.48 eV all of them do, a spread of 0.09 eV. The first polarisation lies along b and the last at 54° from c, 90° apart.", "Up to 7 eV, the mean ε₂, smoothed by 0.1 eV, has peaks of 9.7 at 0.8 eV and 16 at 2.2 eV.", "Light of 589 nm lies above the direct gap, so the index there is the real part of a complex one, which we haven't tested and which can change fast with the wavelength. The mean index doesn't rise from 656 nm to 486, where it is 4.54 and 3.61, so it has no Abbe number.", "Sunlight (AM1.5G) offers 69.0 mA/cm² above the band gap of 0.17 eV, of which a film 500 nm thick on a mirror, with no reflection at its front, absorbs 66.8 by direct transitions. With only the radiative loss of a perfect absorber with that gap, a film's efficiency would be 0.8%.", "Without the coupling, by the same functional and shift, absorption would reach 1 per μm at 0.48 eV, which is 0.26 eV above its band gap of 0.22 eV; the spread between polarisations would be 0.14 eV; at 589 nm the absorption would be 44 per μm and the index 4.39; a film's efficiency would be 1.9%.", "The remaining notes are on the crystal's structure and ground state.", "Spin–orbit coupling takes the ground state's density of states at the Fermi level from 0.00 to 0.03 per eV per atom."]}, "run_times": {"this_property": ["r²SCAN single point, 2 runs (12 atoms): 11 s (32 k-points) and 24 s (120 k-points) on 4 vCPUs (AMD EPYC).", "r²SCAN single point with band energies, 3 runs (12 atoms, 70 k-points): from 13 s (bands at 56 k-points) to 19 s (bands at 134 k-points) on 16 vCPUs (AMD EPYC), summing to 46 s.", "HSE06 single point with band energies, 3 runs (12 atoms, 48 k-points): from 36 s (bands at 10 k-points) to 41 s (bands at 9 k-points) on 16 vCPUs (AMD EPYC), summing to 1.9 min.", "HSE06 single point (12 atoms, 48 k-points): 26 s on 16 vCPUs (AMD EPYC).", "r²SCAN+SOC single point with band energies (12 atoms, 48 k-points, with a search for the band edges over many further k-points): 24 s on 16 vCPUs (AMD EPYC).", "r²SCAN+SOC ground state and band symmetries (12 atoms, 96 k-points): 2.7 min on 16 vCPUs (AMD EPYC).", "r²SCAN+SOC single point with independent-particle optics (12 atoms, 108 k-points, 864-point k-mesh for the optics, 326 bands): 12 min on 16 vCPUs (AMD EPYC).", "r²SCAN single point with independent-particle optics (12 atoms, 108 k-points, 864-point k-mesh for the optics, 163 bands): 79 s on 16 vCPUs (AMD EPYC).", "r²SCAN single point with independent-particle optics (12 atoms, 120 k-points, 60-point k-mesh for the optics, 163 bands, k·p interpolation between the k-points): 1.7 min on 4 vCPUs (AMD EPYC).", "Together these used 5.3 vCPU-hours."]}}